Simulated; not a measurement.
{"formula": "Fe2PtAl", "space_group": "F-43m", "property": "plasma frequency and Fermi velocity", "method": {"name": "r²SCAN", "program": "The DFT code and BoltzTraP2 26.3.1", "known_error": "In our tests on 28 metals, its plasma frequencies missed the measured ones by 13% in the median and were mostly too high, most of all in the magnets Fe and FeSn, at 1.7 and 2.6 times the measured."}, "notes": ["BoltzTraP2 interpolated the bands from 145 irreducible k-points. The sums over the Fermi surface are at 300 K, without spin–orbit coupling. The plasma frequency is Drude's, unscreened. All electrons are taken to have one mean free path λ, which isn't calculated. Correlations that make electrons heavier are left out.", "These are the figures of the magnetic order that is given, and can change much with that order.", "The remaining notes are on the crystal's structure and ground state.", "r²SCAN puts the magnetic metals Cr, Fe and Co too low in energy beside many of their compounds, so one that has been made can seem unstable, most of all where that element is among its competing phases.", "r²SCAN can give a metal moments that are too large, or that the real one lacks, and can choose the wrong order."], "values": {"plasma_frequency_eV": 5.86, "rms_fermi_velocity_1e5_m_per_s": 6.07, "resistivity_times_mean_free_path_1e-16_ohm_m2": 11.4, "spin_polarisation_of_current_percent": 87}, "structure": {"cell": {"a": 5.937}, "sites": [["Fe", "4a", 0, 0, 0], ["Fe", "4c", 0.25, 0.25, 0.25], ["Pt", "4b", 0.5, 0.5, 0.5], ["Al", "4d", 0.75, 0.75, 0.75]], "relaxed_in": "r²SCAN", "starting_structure": "a calculated one from the Open Quantum Materials Database"}, "ground_state": {"method": "r²SCAN", "program": "dft", "energy_above_hull_meV_per_atom": 75, "magnetic_order": "ferromagnetic"}, "notes_on_the_results": {"notes": ["The mean plasma frequency is 5.66 eV for the majority spin and 1.51 eV for the minority spin, which add in squares. In these sums the two spins have 0.17 and 0.30 states per eV and atom, with root-mean-square velocities of 9.74 and 1.96 × 10⁵ m/s. With one relaxation time, the current's spin polarisation is 87%, in favour of the majority spin."]}, "run_times": {"this_property": ["r²SCAN single point with band energies, 3 runs (4 atoms, 16×16×16 k-mesh, spin-polarised): from 20 s (bands at 145 k-points) to 31 s (bands at 320 k-points) on 4 vCPUs, summing to 74 s.", "BoltzTraP2, band interpolation and Boltzmann transport, 2 runs (4 atoms, 7 bands): 14 s (56 irreducible k-points) and 14 s (145 irreducible k-points) on 4 vCPUs (AMD EPYC).", "Together these used 6.8 vCPU-minutes."]}}